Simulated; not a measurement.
{"material": "amorphous Ti₀.₉Sc₀.₁O₁.₉₅ on monolayer WSe₂", "family": "amorphous insulators on monolayer channels", "design": {"channel": "WSe2", "host": "Ti", "guest": "Sc", "share": 0.1, "nitrogen": 0}, "what": "one periodic stack of amorphous Ti₀.₉Sc₀.₁O₁.₉₅ and monolayer WSe₂, with two interfaces", "formula": "Sc4Ti38W12H8O86Se24", "method": "A stack is periodic, with one perfect trigonal prismatic sheet of 12 formula units between the two faces of a film of the insulator. The film was melted and quenched alone by the learned potential PET-MAD, with every mass set to 25 u, and four hydrogens on each face, which extra anions balance (two H₂O in an oxide). Restraints kept it within 21 Å, the anions apart, and each hydrogen on an anion near its face. That potential, with D3's dispersion, laid the sheet on the film and set the stack's height. Then r²SCAN+rVV10 relaxed its atoms for up to about eight steps at Γ, and r²SCAN at one other k-point lined up the sheet and the film's middle by the potentials at their atoms. The insulator's edges are medians over 6 cells of the glass alone, which PET-MAD quenched and r²SCAN relaxed. They are from PBE0 with 1/ε∞ of exact exchange, in one snapshot of PET-MAD's zero-point and 300 K vibrations. The sheet is cut from the 2H crystal, as r²SCAN+rVV10 relaxes that. Its edges are the free sheet's in HSE06, each moved as spin–orbit coupling moves r²SCAN's. The code is our DFT code, but for the crystal, the spin–orbit shifts and the glass's ε∞, which are VASP's.", "check_against_measurements": {"summary": "This method failed its check, against 20 barriers for holes by photoemission on MoS₂ and WS₂ of one or more layers. A change of insulator was 1.31 eV off (root mean square), where 0.5 was allowed and predicting no change gives 1.28. The values were 1.0 eV off, and the worst, one each of TiO₂ and ZnO, 2.5 eV. Three changes of channel on silica were 0.95 eV off, against 0.57. Six conduction edges by internal photoemission were from 0.4 eV too low to 1.4 eV too high. These figures are from before hydrogen was tethered to the anions in the melt. The channel's gap, which the barrier for electrons subtracts, is unchecked, as are the density, the permittivity and the bonds.", "properties": {}}, "caveats": ["The barriers rest on the dipoles of the film's faces, which the potential and the assumed amount of hydrogen set, and the standard errors leave that out. The potential feels no long-range field, and nothing keeps a film unpolarised. So a stack's barriers are for the film's middle, between faces whose own can differ by 2 eV. An insulator that is grown on a sheet may meet it quite differently, and its screening of the sheet's gap isn't included.", "A stack has a gap if r²SCAN gives it over 0.3 eV at its one k-point. The others are averaged in, and the mean is unsound if they are the majority.", "By our own rule, a cell is partly crystallised if its cations' strongest Bragg peak is over half a perfect crystal's. Glassy ones have 0.15 to 0.4 of it, and some lie between.", "The hybrid's gaps of these glasses can miss those of real films by about 2 eV either way. Silica's is 9.9 eV against a measured 8.9 (Afanas'ev and Stesmans, 2000).", "The quick quench leaves defects in some films, such as molecules of water, or silicon with under four anions."], "this_stack": {"electron_barrier_ev": -0.335, "hole_barrier_ev": 3.334, "r2scan_gap_at_one_k_point_ev": 1.215}, "mean_of_all_stacks": {"electron_barrier_ev": -0.298, "hole_barrier_ev": 3.301, "percent_with_a_gap": 100.0}, "partly_crystallised": false, "strongest_bragg_peak_of_the_cations": 0.237, "closest_pair_across_without_hydrogen": {"atoms": "Se–O", "angstrom": 3.18}, "hydrogens_on_no_anion": 0, "quench_ps": 14.4, "structure_from_learned_potential": {"lattice_angstrom": [[11.424, 0.0, 0.0], [-5.712, 9.894, 0.0], [0.0, 0.0, 27.123]], "sites_fractional": [["W", 0.1752, 0.6693, 0.0556], ["Se", 0.8402, 0.3353, 0.9948], ["Se", 0.8403, 0.3358, 0.1177], ["W", 0.3406, 0.0024, 0.0562], ["Se", 0.0059, 0.6687, 0.9956], ["Se", 0.0083, 0.6691, 0.1162], ["W", 0.1736, 0.1689, 0.0561], ["Se", 0.8402, 0.8359, 0.9949], ["Se", 0.8398, 0.835, 0.1174], ["W", 0.3392, 0.5011, 0.0558], ["Se", 0.0069, 0.1688, 0.9947], ["Se", 0.0068, 0.1689, 0.1175], ["W", 0.507, 0.8364, 0.056], ["Se", 0.1732, 0.5016, 0.9945], ["Se", 0.1735, 0.5026, 0.1171], ["W", 0.5058, 0.3346, 0.0559], ["Se", 0.1738, 0.0022, 0.9948], ["Se", 0.1737, 0.0025, 0.1176], ["W", 0.6735, 0.6688, 0.056], ["Se", 0.3397, 0.3349, 0.9945], ["Se", 0.3399, 0.3355, 0.1174], ["W", 0.8401, 0.0024, 0.0562], ["Se", 0.5067, 0.6689, 0.9947], ["Se", 0.5063, 0.6684, 0.1165], ["W", 0.6737, 0.1688, 0.0563], ["Se", 0.341, 0.8362, 0.9946], ["Se", 0.3402, 0.8354, 0.1175], ["W", 0.8391, 0.5008, 0.0562], ["Se", 0.5072, 0.1684, 0.9947], ["Se", 0.5069, 0.169, 0.1176], ["W", 0.0071, 0.8368, 0.0562], ["Se", 0.6731, 0.5016, 0.9948], ["Se", 0.6723, 0.5012, 0.117], ["W", 0.0066, 0.3352, 0.0561], ["Se", 0.674, 0.0026, 0.9948], ["Se", 0.6734, 0.0021, 0.1176], ["Ti", 0.9268, 0.0927, 0.5677], ["O", 0.5628, 0.0702, 0.3028], ["O", 0.0972, 0.3708, 0.6529], ["O", 0.4591, 0.569, 0.3416], ["O", 0.979, 0.861, 0.538], ["O", 0.9876, 0.8793, 0.3422], ["O", 0.0564, 0.4184, 0.8502], ["Sc", 0.1545, 0.2794, 0.4275], ["Ti", 0.5163, 0.69, 0.6957], ["O", 0.8832, 0.3242, 0.4912], ["Ti", 0.3723, 0.2188, 0.3711], ["Ti", 0.7282, 0.1643, 0.7319], ["Ti", 0.5519, 0.6439, 0.2831], ["O", 0.8322, 0.5809, 0.3136], ["O", 0.5805, 0.5191, 0.2525], ["O", 0.7903, 0.0469, 0.6978], ["O", 0.0379, 0.2869, 0.5601], ["O", 0.6533, 0.7329, 0.5125], ["O", 0.7172, 0.3534, 0.5658], ["Ti", 0.9502, 0.3414, 0.6164], ["Ti", 0.2127, 0.3736, 0.5333], ["O", 0.0974, 0.841, 0.675], ["O", 0.5492, 0.8136, 0.3315], ["O", 0.4149, 0.0018, 0.4992], ["Ti", 0.9879, 0.3605, 0.7889], ["O", 0.3418, 0.6136, 0.8405], ["O", 0.7629, 0.511, 0.6537], ["O", 0.2539, 0.1064, 0.6517], ["Ti", 0.6215, 0.8764, 0.5272], ["Ti", 0.4057, 0.9401, 0.5595], ["O", 0.7649, 0.4157, 0.447], ["O", 0.0583, 0.0576, 0.4242], ["Ti", 0.884, 0.3475, 0.4203], ["O", 0.0982, 0.1096, 0.722], ["O", 0.3527, 0.0134, 0.7254], ["O", 0.6413, 0.2784, 0.7131], ["O", 0.4354, 0.785, 0.5252], ["O", 0.2365, 0.0852, 0.3364], ["O", 0.5509, 0.4721, 0.4576], ["Ti", 0.0674, 0.6801, 0.4282], ["Ti", 0.8168, 0.4379, 0.7045], ["O", 0.945, 0.2144, 0.4169], ["O", 0.8783, 0.6243, 0.7324], ["O", 0.1338, 0.8979, 0.4607], ["Ti", 0.1834, 0.5358, 0.6985], ["O", 0.2682, 0.3086, 0.5916], ["O", 0.2085, 0.5583, 0.5446], ["Ti", 0.5915, 0.7407, 0.3861], ["Ti", 0.5503, 0.5268, 0.5196], ["O", 0.4909, 0.3126, 0.6387], ["Ti", 0.9152, 0.0272, 0.7424], ["O", 0.333, 0.0969, 0.4211], ["O", 0.5853, 0.8101, 0.647], ["Ti", 0.8403, 0.4388, 0.5169], ["O", 0.1647, 0.6866, 0.8978], ["Sc", 0.1581, 0.2208, 0.6545], ["O", 0.8695, 0.8655, 0.7123], ["O", 0.4648, 0.6932, 0.2375], ["O", 0.395, 0.5267, 0.5253], ["Ti", 0.6772, 0.9923, 0.6393], ["O", 0.2058, 0.4513, 0.4642], ["O", 0.9092, 0.6811, 0.4119], ["O", 0.0214, 0.545, 0.6905], ["O", 0.3298, 0.8427, 0.8118], ["O", 0.8264, 0.1508, 0.6032], ["O", 0.308, 0.3316, 0.3826], ["O", 0.1453, 0.4337, 0.7522], ["O", 0.2134, 0.8143, 0.5767], ["O", 0.5401, 0.2948, 0.3435], ["O", 0.252, 0.7267, 0.7181], ["O", 0.4474, 0.9388, 0.3958], ["Ti", 0.1277, 0.9627, 0.3833], ["O", 0.7251, 0.7478, 0.3048], ["O", 0.0721, 0.6073, 0.7922], ["O", 0.6846, 0.6437, 0.3927], ["O", 0.8793, 0.7674, 0.6203], ["O", 0.896, 0.9597, 0.804], ["O", 0.8369, 0.3606, 0.7662], ["O", 0.0225, 0.5125, 0.4041], ["O", 0.946, 0.0449, 0.5027], ["O", 0.8595, 0.6184, 0.2105], ["Ti", 0.8114, 0.7004, 0.6863], ["O", 0.6422, 0.5866, 0.5856], ["O", 0.7782, 0.2775, 0.3659], ["Ti", 0.8007, 0.7581, 0.5595], ["Ti", 0.1161, 0.6406, 0.5495], ["Ti", 0.8561, 0.0378, 0.4416], ["O", 0.2176, 0.0603, 0.5497], ["Ti", 0.3615, 0.2117, 0.5836], ["Sc", 0.4742, 0.1457, 0.6729], ["Ti", 0.3292, 0.9337, 0.4402], ["O", 0.5796, 0.0461, 0.6741], ["O", 0.315, 0.8025, 0.2905], ["Ti", 0.7387, 0.5121, 0.2575], ["O", 0.8975, 0.1809, 0.7713], ["Ti", 0.1755, 0.9848, 0.7156], ["O", 0.245, 0.7326, 0.4624], ["Ti", 0.458, 0.9042, 0.3299], ["O", 0.3487, 0.5602, 0.678], ["O", 0.0039, 0.612, 0.4965], ["O", 0.4283, 0.0812, 0.5983], ["O", 0.8398, 0.3063, 0.6693], ["O", 0.77, 0.9115, 0.5751], ["Ti", 0.6557, 0.2463, 0.3178], ["Ti", 0.4221, 0.893, 0.7531], ["O", 0.0234, 0.0648, 0.6134], ["Ti", 0.1019, 0.0156, 0.4953], ["Ti", 0.0758, 0.7027, 0.737], ["Ti", 0.6391, 0.4294, 0.6036], ["Ti", 0.8353, 0.7192, 0.3478], ["O", 0.115, 0.8675, 0.7672], ["Sc", 0.0934, 0.9145, 0.6045], ["O", 0.7562, 0.8992, 0.4013], ["O", 0.4681, 0.694, 0.4338], ["Ti", 0.3318, 0.6347, 0.4802], ["O", 0.4961, 0.7835, 0.7473], ["O", 0.5916, 0.0471, 0.7691], ["O", 0.6349, 0.6283, 0.7017], ["O", 0.199, 0.2349, 0.4948], ["O", 0.7099, 0.005, 0.4808], ["Ti", 0.7334, 0.5568, 0.4442], ["Ti", 0.179, 0.602, 0.8431], ["O", 0.1785, 0.8231, 0.3851], ["O", 0.5807, 0.975, 0.5771], ["O", 0.9704, 0.4957, 0.581], ["O", 0.4917, 0.3475, 0.5465], ["O", 0.7711, 0.5949, 0.5102], ["O", 0.7124, 0.3428, 0.2597], ["H", 0.3332, 0.75, 0.2667], ["H", 0.4696, 0.6806, 0.2025], ["H", 0.4077, 0.4775, 0.3569], ["H", 0.9525, 0.6744, 0.2203], ["H", 0.2692, 0.8789, 0.8152], ["H", 0.4146, 0.6694, 0.8182], ["H", 0.891, 0.8732, 0.8061], ["H", 0.0771, 0.6736, 0.9061]]}, "structure_after_r2scan": {"lattice_angstrom": [[11.424, 0.0, 0.0], [-5.712, 9.894, 0.0], [0.0, 0.0, 27.123]], "sites_fractional": [["W", 0.1669, 0.6595, 0.0538], ["Se", 0.8309, 0.3253, 0.9923], ["Se", 0.8312, 0.3258, 0.1159], ["W", 0.331, 0.992, 0.0542], ["Se", 0.9974, 0.659, 0.9934], ["Se", 0.9989, 0.6591, 0.1143], ["W", 0.1647, 0.1592, 0.054], ["Se", 0.8311, 0.8261, 0.9924], ["Se", 0.8311, 0.8259, 0.1159], ["W", 0.3302, 0.4914, 0.0538], ["Se", 0.9977, 0.1592, 0.9925], ["Se", 0.998, 0.1595, 0.1155], ["W", 0.4983, 0.8269, 0.0543], ["Se", 0.1647, 0.4924, 0.992], ["Se", 0.1648, 0.4924, 0.1156], ["W", 0.4973, 0.3257, 0.0537], ["Se", 0.1649, 0.9927, 0.9924], ["Se", 0.1645, 0.9928, 0.1158], ["W", 0.6656, 0.6589, 0.0541], ["Se", 0.3306, 0.3254, 0.9921], ["Se", 0.3311, 0.3256, 0.1156], ["W", 0.8309, 0.9922, 0.0542], ["Se", 0.4982, 0.6595, 0.9928], ["Se", 0.4978, 0.6585, 0.1149], ["W", 0.6649, 0.1593, 0.0542], ["Se", 0.3329, 0.8267, 0.9924], ["Se", 0.3316, 0.826, 0.116], ["W", 0.8293, 0.4906, 0.054], ["Se", 0.4978, 0.1585, 0.9926], ["Se", 0.4978, 0.1594, 0.1156], ["W", 0.9978, 0.8273, 0.0541], ["Se", 0.6641, 0.4921, 0.9921], ["Se", 0.663, 0.4908, 0.1155], ["W", 0.9979, 0.3264, 0.054], ["Se", 0.6647, 0.9927, 0.9926], ["Se", 0.665, 0.993, 0.1159], ["Ti", 0.9232, 0.0904, 0.5695], ["O", 0.5819, 0.0811, 0.3018], ["O", 0.1, 0.3726, 0.652], ["O", 0.456, 0.575, 0.3443], ["O", 0.9788, 0.8603, 0.5389], ["O", 0.9842, 0.8775, 0.3431], ["O", 0.0828, 0.4453, 0.8477], ["Sc", 0.1541, 0.2795, 0.4278], ["Ti", 0.5224, 0.6886, 0.697], ["O", 0.8829, 0.3262, 0.4925], ["Ti", 0.3728, 0.2191, 0.3714], ["Ti", 0.7467, 0.1849, 0.7372], ["Ti", 0.5446, 0.6328, 0.2828], ["O", 0.8409, 0.5713, 0.3194], ["O", 0.5504, 0.496, 0.2551], ["O", 0.7805, 0.0522, 0.7016], ["O", 0.033, 0.283, 0.5615], ["O", 0.6525, 0.73, 0.5136], ["O", 0.7197, 0.3544, 0.5682], ["Ti", 0.947, 0.3367, 0.6178], ["Ti", 0.2104, 0.3735, 0.534], ["O", 0.1021, 0.8462, 0.6761], ["O", 0.5753, 0.8232, 0.3331], ["O", 0.4123, 0.9962, 0.4995], ["Ti", 0.0113, 0.396, 0.7879], ["O", 0.3643, 0.6416, 0.8427], ["O", 0.7613, 0.5122, 0.656], ["O", 0.2525, 0.1058, 0.6507], ["Ti", 0.6204, 0.8731, 0.5282], ["Ti", 0.4036, 0.9375, 0.5603], ["O", 0.7644, 0.4154, 0.4476], ["O", 0.0602, 0.0581, 0.4253], ["Ti", 0.8854, 0.3504, 0.4206], ["O", 0.0992, 0.115, 0.7222], ["O", 0.3532, 0.0269, 0.7284], ["O", 0.6473, 0.2716, 0.7116], ["O", 0.4329, 0.7819, 0.5277], ["O", 0.2348, 0.087, 0.3369], ["O", 0.5506, 0.4748, 0.4584], ["Ti", 0.0705, 0.6842, 0.4298], ["Ti", 0.8275, 0.4474, 0.7056], ["O", 0.9447, 0.2146, 0.4187], ["O", 0.8874, 0.6333, 0.7318], ["O", 0.135, 0.8966, 0.4618], ["Ti", 0.193, 0.5416, 0.6946], ["O", 0.2671, 0.307, 0.5913], ["O", 0.205, 0.5565, 0.5451], ["Ti", 0.5933, 0.7386, 0.3889], ["Ti", 0.5491, 0.5256, 0.521], ["O", 0.4895, 0.3112, 0.6399], ["Ti", 0.9156, 0.0395, 0.7427], ["O", 0.3348, 0.0983, 0.4217], ["O", 0.6077, 0.8089, 0.6486], ["Ti", 0.8394, 0.4401, 0.5179], ["O", 0.1719, 0.7143, 0.8917], ["Sc", 0.1605, 0.2229, 0.6546], ["O", 0.8719, 0.8746, 0.7135], ["O", 0.4717, 0.6996, 0.2383], ["O", 0.393, 0.5242, 0.5269], ["Ti", 0.6644, 0.9856, 0.643], ["O", 0.2056, 0.4518, 0.4649], ["O", 0.9093, 0.6817, 0.4145], ["O", 0.0219, 0.5449, 0.69], ["O", 0.329, 0.8402, 0.8042], ["O", 0.8216, 0.1446, 0.607], ["O", 0.3117, 0.3331, 0.3847], ["O", 0.1651, 0.4492, 0.7498], ["O", 0.2137, 0.815, 0.5785], ["O", 0.5424, 0.2952, 0.3456], ["O", 0.2551, 0.7293, 0.7109], ["O", 0.4539, 0.9432, 0.3944], ["Ti", 0.1257, 0.9632, 0.3828], ["O", 0.7275, 0.711, 0.2965], ["O", 0.0802, 0.6067, 0.7875], ["O", 0.6837, 0.6384, 0.391], ["O", 0.8807, 0.7686, 0.622], ["O", 0.8903, 0.9749, 0.8047], ["O", 0.8407, 0.3742, 0.768], ["O", 0.0254, 0.5159, 0.4065], ["O", 0.9458, 0.0448, 0.5039], ["O", 0.8367, 0.6292, 0.2136], ["Ti", 0.8146, 0.7076, 0.6887], ["O", 0.6433, 0.5864, 0.5869], ["O", 0.7872, 0.2883, 0.3648], ["Ti", 0.8006, 0.7571, 0.5607], ["Ti", 0.1126, 0.6384, 0.5532], ["Ti", 0.8568, 0.0377, 0.4436], ["O", 0.2177, 0.0605, 0.5501], ["Ti", 0.3623, 0.2109, 0.584], ["Sc", 0.4737, 0.1426, 0.6736], ["Ti", 0.3325, 0.9355, 0.4387], ["O", 0.5339, 0.998, 0.677], ["O", 0.3357, 0.8116, 0.294], ["Ti", 0.7316, 0.5304, 0.2629], ["O", 0.9173, 0.208, 0.7685], ["Ti", 0.1762, 0.9912, 0.7182], ["O", 0.2499, 0.7348, 0.4603], ["Ti", 0.4834, 0.9154, 0.3299], ["O", 0.358, 0.5637, 0.6747], ["O", 0.0076, 0.6131, 0.4988], ["O", 0.4315, 0.0835, 0.598], ["O", 0.8464, 0.3049, 0.6732], ["O", 0.7701, 0.9083, 0.5745], ["Ti", 0.6633, 0.2586, 0.3167], ["Ti", 0.4449, 0.9103, 0.7475], ["O", 0.0217, 0.0642, 0.6151], ["Ti", 0.1013, 0.0138, 0.4959], ["Ti", 0.0884, 0.7125, 0.7333], ["Ti", 0.6395, 0.4291, 0.6057], ["Ti", 0.8386, 0.7097, 0.3481], ["O", 0.1153, 0.8693, 0.7675], ["Sc", 0.0946, 0.9178, 0.6063], ["O", 0.7616, 0.8921, 0.4059], ["O", 0.4719, 0.6983, 0.4369], ["Ti", 0.33, 0.6347, 0.4813], ["O", 0.502, 0.7866, 0.7465], ["O", 0.5996, 0.0558, 0.771], ["O", 0.6379, 0.6262, 0.7074], ["O", 0.1961, 0.2349, 0.4954], ["O", 0.7087, 0.0037, 0.4826], ["Ti", 0.7329, 0.5561, 0.445], ["Ti", 0.2028, 0.6339, 0.8403], ["O", 0.1798, 0.8262, 0.3858], ["O", 0.5783, 0.9695, 0.5797], ["O", 0.9688, 0.495, 0.5841], ["O", 0.4935, 0.3476, 0.5475], ["O", 0.7715, 0.5925, 0.5112], ["O", 0.7097, 0.3608, 0.2608], ["H", 0.3467, 0.7604, 0.2675], ["H", 0.4677, 0.6816, 0.2033], ["H", 0.4091, 0.4832, 0.3594], ["H", 0.9096, 0.6331, 0.1945], ["H", 0.2793, 0.8874, 0.8102], ["H", 0.4414, 0.6979, 0.8221], ["H", 0.8904, 0.8914, 0.8101], ["H", 0.087, 0.6823, 0.9088]]}, "definitions": "The barrier for holes is the channel's valence edge less the insulator's, and that for electrons is the insulator's conduction edge less the channel's. By our own rule, the glass's valence edge passes over one filled level for every 20 anions, which in oxides usually puts it 0.2 to 0.7 eV under the highest, and with nitrogen can put it further. Its conduction edge passes over up to as many empty levels that are spread over fewer than ten atoms.", "run_times": ["r²SCAN and HSE06 on the channel in our DFT code, 2 runs (3 to 12 atoms): 24 to 45 s each on 16 vCPUs (AMD EPYC, Intel Xeon).", "melt, quench and vibrations of the glass with PET-MAD, 6 runs (106 atoms): 1,578 to 1,669 s each on 4 vCPUs (AMD EPYC).", "r²SCAN relaxation of the glass in our DFT code, 6 runs (106 atoms): 140 to 824 s each on 16 vCPUs (AMD EPYC, Intel Xeon).", "levels of the glass in our DFT code, once with HSE06 and twice with dielectric-dependent PBE0, 6 runs (106 atoms): 296 to 1,146 s each on 16 vCPUs (AMD EPYC, Intel Xeon).", "melt and quench of the film with PET-MAD, 16 runs (136 atoms): 1,655 to 2,268 s each on 4 vCPUs (AMD EPYC).", "relaxation of the sheet on the film with PET-MAD and D3, 16 runs (172 atoms): 374 to 688 s each on 4 vCPUs (AMD EPYC, Intel Xeon).", "r²SCAN+rVV10 relaxation of the stack in our DFT code, 16 runs (172 atoms): 77 to 213 s each on 16 vCPUs (AMD EPYC, Intel Xeon)."]}